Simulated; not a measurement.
{"formula": "Ba2VO4", "space_group": "Pnma", "property": "lattice thermal conductivity", "of": {"temperature_K": 300}, "method": {"name": "harmonic phonons by finite displacements in r²SCAN+U", "program": "Our DFT code for the forces and phonopy 4.13 for the interpolation, with our own scripts for the force constants and sums", "known_error": "In our tests of r²SCAN, 11 of 136 crystals with a measured structure had an imaginary mode, and in 7 crystals whose lowest mode was at 20i to 73i cm⁻¹, VASP's lay within 9 cm⁻¹ of it."}, "notes": ["The remaining notes are on the crystal's structure and ground state.", "r²SCAN+U can choose the wrong magnetic order, or give one to a crystal that really has none.", "A U can give moments to a compound with one d electron that really has none, as it does the metal SrVO₃, and VO₂, whose ions really pair."], "caution": "Some of these results are doubtful; see the notes after them.", "values": {"conductivity_W_per_m_K": null}, "structure": {"cell": {"a": 7.691, "b": 5.982, "c": 10.444}, "sites": [["Ba", "4c", 0.0007, 0.25, 0.1958], ["Ba", "4c", 0.152, 0.25, 0.5735], ["V", "4c", 0.2175, 0.25, 0.9209], ["O", "4c", 0.3225, 0.25, 0.0767], ["O", "4c", 0.4867, 0.25, 0.589], ["O", "8d", 0.2033, 0.0031, 0.3539]], "relaxed_in": "r²SCAN+U (U = 1 eV on V)", "starting_structure": "a guess, made by putting other elements into another crystal's structure, and relaxing or resizing it with learned potentials"}, "ground_state": {"method": "r²SCAN+U", "program": "our DFT code", "energy_above_hull_meV_per_atom": 6, "magnetic_order": "ferromagnetic", "kind_of_order_is_decided_in_this_method": false}, "notes_on_the_results": {"notes": ["No conductivity was calculated, since the Boltzmann equation needs every phonon to be real.", "There are imaginary modes at 3 of the 8 wavevectors that were calculated. The lowest calculated mode is 34i cm⁻¹ at Γ. It has 50% of its kinetic energy on O and 45% on Ba, and moves the atoms mostly along b. O moves furthest. So the crystal would distort at 0 K, unless zero-point motion prevents it. Heat can make such a structure stable, which harmonic phonons can't show.", "The remaining notes are on the crystal's structure and ground state.", "The crystal lies 6 meV per atom above another structure of this formula, one from the Materials Project in space group P2_1/c.", "The lowest calculated mixture of competing phases rests on the fitted energy of V, with which that metal's compounds are usually off by 0.1 eV for each of its atoms, and seldom by over 0.3. Alloys and other metal-rich compounds of V are left out in r²SCAN+U, and one of them might lower the mixture.", "The magnetic order is undecided, since the lowest states are too close to rank with confidence.", "The gap depends on the order: in r²SCAN+U and on the same k-points, another state, with opposed spins and no net moment, has a gap that is 0.12 eV wider."]}, "run_times": {"this_property": ["Our DFT code, r²SCAN+U single point, 111 runs (spin-polarised): from 71 s (28 atoms, 128 k-points) to 7.7 min (56 atoms, 64 k-points) on 16 vCPUs, summing to 8.0 h.", "Our DFT code, PBEsol+U single point, 2 runs (28 atoms, 24 k-points, spin-polarised): 22 to 25 s each on 4 vCPUs (AMD EPYC).", "Our DFT code, PBEsol+U single point, 2 runs (28 atoms, spin-polarised): 17 s (80 k-points) and 23 s (96 k-points) on 16 vCPUs (AMD EPYC).", "Our DFT code, PBEsol+U search for the lowest filling of the orbitals (28 atoms, 8 k-points, spin-polarised, light settings): 6.0 min on 4 vCPUs (AMD EPYC).", "Our DFT code, PBEsol+U relaxation (28 atoms, 54 k-points, spin-polarised, 7 steps): 32 s on 16 vCPUs (AMD EPYC).", "Our DFT code, PBEsol+U single point with band energies, 2 runs (28 atoms, 80 k-points, spin-polarised): 25 s (bands at 24 k-points) and 50 s (bands at 75 k-points) on 16 vCPUs (AMD EPYC).", "Our DFT code, PBEsol+U DFPT permittivity and Born charges with their ground state (28 atoms, 48 k-points, further k-points of its own for the field's response, spin-polarised): 1.9 min on 16 vCPUs (AMD EPYC).", "phonopy, phonon spectrum and thermal properties from given force constants (28 atoms): 6 s on 4 vCPUs (AMD EPYC).", "phonopy, phonon density of states from given force constants (28 atoms): 3 s on 4 vCPUs (AMD EPYC).", "Together these used 129 vCPU-hours."]}}